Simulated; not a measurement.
{"formula": "Si3P4", "space_group": "P-43m", "property": "self-trapping of a carrier as a small polaron", "of": {"carrier": "electron"}, "method": {"name": "r²SCAN supercell at one k-point, searched from several distortions in PBEsol, with the carrier's self-interaction avoided by taking its energy from an orbital of the distorted, neutral cell and its forces from a run with a twentieth of it", "program": "VASP 6.6.1, with our DFT code for the permittivities", "known_error": "In 34 cases in oxides and halides, of which only three were free holes, it agreed with measurement on whether a carrier traps itself."}, "notes": ["A starting distortion around a single atom was calculated for Si, and for no other element."], "structure": {"cell": {"a": 5.083}, "sites": [["Si", "3c", 0, 0.5, 0.5], ["P", "4e", 0.2274, 0.2274, 0.2274]], "relaxed_in": "r²SCAN", "starting_structure": "a calculated one from the Alexandria database"}, "values": {"trapping_energy_eV": 0.0}, "ground_state": {"method": "r²SCAN", "program": "our DFT code", "energy_above_hull_meV_per_atom": 31, "magnetic_order": "none"}, "notes_on_the_results": {"notes": ["The supercell has 56 atoms, and its images lie 10.2 Å apart. In that cell, at one mean-value k-point, away from Γ, VASP relaxed two starting distortions with PBEsol, in which none bound the electron, and then the likeliest of them with r²SCAN. In r²SCAN, at that k-point, the undistorted cell's lowest empty orbital is 55% on Si and 45% on P, counting only what lies within spheres about the atoms, which would miss much of it if it is s-like.", "No self-trapped electron was found. From the likeliest starting structure it spread too far to count as localised in both functionals, even when the forces that it exerts on the atoms were artificially increased. So the trapping energy is given as 0. A large polaron, wider than the cell, isn't ruled out.", "The remaining notes are on the crystal's structure and ground state.", "At its size, the gap in r²SCAN is typically 20 to 40% too narrow, by our tests, and can be under half the real one."]}, "run_times": {"this_property": ["Our DFT code, r²SCAN single point (7 atoms, 5×5×5 k-mesh): 3 s on 4 vCPUs (Intel Xeon 6975P-C).", "Our DFT code, r²SCAN DFPT Γ-point phonons, permittivity and Born charges with their ground state (7 atoms, 500 k-points, 14×14×14 k-mesh for the density and further k-points of its own for the field's response): 45 s on 16 vCPUs (AMD EPYC)."]}}